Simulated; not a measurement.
{"formula": "Y2Ir12Si7", "space_group": "P-3", "property": "plasma frequency and Fermi velocity", "method": {"name": "r²SCAN", "program": "The DFT code and BoltzTraP2 26.3.1", "known_error": "In our tests on 28 metals, its plasma frequencies missed the measured ones by 13% in the median and were mostly too high, most of all in the magnets Fe and FeSn, at 1.7 and 2.6 times the measured."}, "notes": ["BoltzTraP2 interpolated the bands from 374 irreducible k-points. The sums over the Fermi surface are at 300 K, without spin–orbit coupling. The plasma frequency is Drude's, unscreened. All electrons are taken to have one mean free path λ, which isn't calculated. Correlations that make electrons heavier are left out."], "structure": {"cell": {"a": 9.683, "c": 3.872}, "sites": [["Y", "2d", "1/3", "2/3", 0.2486], ["Ir", "6g", 0.0624, 0.4432, 0.7487], ["Ir", "6g", 0.1168, 0.2618, 0.2454], ["Si", "1a", 0, 0, 0], ["Si", "6g", 0.1144, 0.7096, 0.7479]], "relaxed_in": "r²SCAN", "starting_structure": "a calculated one from the Alexandria database"}, "values": {"plasma_frequency_eV": 1.98, "rms_fermi_velocity_1e5_m_per_s": 3.02, "resistivity_times_mean_free_path_1e-16_ohm_m2": 41.2, "lowest_plasma_frequency_eV": 1.67, "highest_plasma_frequency_eV": 2.48, "resistivity_times_mean_free_path_along_best_axis_1e-16_ohm_m2": 28.2, "resistivity_times_mean_free_path_along_worst_axis_1e-16_ohm_m2": 53.5}, "ground_state": {"method": "r²SCAN", "program": "dft", "energy_above_hull_meV_per_atom": 0, "magnetic_order": "none"}, "notes_on_the_results": {"notes": ["The plasma frequency is 1.67 eV in the ab plane and 2.48 along c, with a root mean square of 1.98. On their own k-mesh, these sums have 0.25 states per eV and atom at the Fermi level.", "The resistivity times λ is 53.5 × 10⁻¹⁶ Ω m² in the ab plane and 28.2 along c, with a harmonic mean of 41.2."]}, "run_times": {"this_property": ["r²SCAN single point with band energies, 5 runs (21 atoms, 160 k-points): from 16 s (bands at 55 k-points) to 84 s (bands at 320 k-points) on 16 vCPUs, summing to 3.6 min.", "BoltzTraP2, band interpolation and Boltzmann transport, 3 runs (21 atoms, 7 bands): from 2 s (55 irreducible k-points) to 3 s (374 irreducible k-points) on 4 vCPUs (AMD EPYC), summing to 7 s.", "Together these used 58 vCPU-minutes."]}}